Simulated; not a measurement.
{"formula": "Hf2Pt2AlSb", "space_group": "I-42d", "property": "dielectric response", "method": {"name": "r²SCAN perturbation theory, at 0 K", "program": "dft", "known_error": "In our tests against measurements, in r²SCAN, electronic permittivities over 5, in transition metals' compounds, were typically 16% too high (12 crystals), and static ones under 20 in those compounds were 13% off (10, mostly measured at room temperature)."}, "notes": ["In our tests on crystals that have gaps under 1.5 eV and no Pb or Bi, the electronic permittivity was up to 40% off.", "The indices and the reflectance, at normal incidence, hold well below the gap and above the vibrations, and the polarisability is by Clausius and Mossotti's relation. A single permittivity is a mean over directions, and the single index and the reflectance follow from the mean electronic permittivity. The principal indices are listed lowest first, and the birefringence is their spread.", "Tensors have x along a and y in the plane of a and b, and a Born tensor is that of the atom at its site's listed position, with a row for each direction of the field.", "The listed frequencies are harmonic, at Γ and transverse, with each degenerate set given once. Stability away from Γ wasn't calculated.", "The static permittivity is for a cell that keeps its shape, so it leaves out any part from a piezoelectric strain.", "The values leave out spin–orbit coupling.", "The remaining notes are on the crystal's structure and ground state.", "In an intermetallic compound, boride, carbide or silicide of a transition metal, the gap in r²SCAN can be too wide as well as too narrow.", "With spin–orbit coupling a gap in r²SCAN is usually too narrow, so it needn't be nearer the real one than the gap without."], "caution": "Some of these results are doubtful; see the notes after them.", "values": {"static_permittivity": 19.3, "electronic_permittivity": 15.0, "ionic_permittivity": 4.26, "refractive_index": 3.87, "principal_refractive_indices": [3.864, 3.864, 3.889], "birefringence": 0.024, "reflectance_below_the_gap": 0.348, "electronic_polarisability_Å3_per_formula_unit": 24.2, "static_permittivity_tensor": [[19.1, 0, 0], [0, 19.1, 0], [0, 0, 19.5]], "electronic_permittivity_tensor": [[14.9, 0, 0], [0, 14.9, 0], [0, 0, 15.1]], "born_charges_e": [{"site": "Hf", "mean": 2.61, "tensor": [[2.91, 0.34, 0], [0.33, 2.31, 0], [0, 0, 2.6]]}, {"site": "Pt", "mean": -3.92, "tensor": [[-3.94, 0, 0], [0, -3.91, -0.32], [0, -0.62, -3.9]]}, {"site": "Al", "mean": 1.62, "tensor": [[1.68, 0.19, 0], [-0.19, 1.68, 0], [0, 0, 1.49]]}, {"site": "Sb", "mean": 1.0, "tensor": [[0.95, -0.21, 0], [0.21, 0.95, 0], [0, 0, 1.11]]}], "infrared_active_frequencies_cm-1": [95, 100, 108, 123, 127, 135, 155, 166, 175, 181, 196, 278, 284, 289], "permittivity_that_each_adds": [0.12, 0.0, 0.0, 0.28, 0.11, 0.07, 0.41, 1.93, 0.64, 0.14, 0.08, 0.22, 0.13, 0.14], "other_optical_frequencies_cm-1": [102, 114, 114, 136, 139, 154, 161, 177, 304], "highest_polar_longitudinal_frequency_cm-1": 292}, "structure": {"cell": {"a": 6.266, "c": 12.53}, "sites": [["Hf", "8c", 0, 0, 0.2455], ["Pt", "8d", 0.2393, 0.25, 0.125], ["Al", "4a", 0, 0, 0], ["Sb", "4b", 0, 0, 0.5]], "relaxed_in": "r²SCAN", "starting_structure": "a calculated one from the Open Quantum Materials Database"}, "ground_state": {"method": "r²SCAN", "program": "dft", "energy_above_hull_meV_per_atom": 0, "magnetic_order": "none"}, "notes_on_the_results": {"notes": ["The k-mesh may be coarse for the vibrations. It wasn't refined further, since a small error in their forces would change the static permittivity by under 4%.", "The least direct gap is only 1.15 eV in r²SCAN, whose gaps are usually too narrow, so the electronic permittivity and the figures that grow with it may be too large. In our tests r²SCAN's ε∞ was 7% above measurement in GaAs, but 29% in Cu₂O, whose band edge has d states.", "Of the 4.26 that the ions add to the mean permittivity, 1.93 comes from the vibration at 166 cm⁻¹ (kinetic energy 52% Hf and 45% Pt), 0.64 from that at 175 cm⁻¹ (61% Pt, 27% Sb and 12% Hf) and 0.41 from that at 155 cm⁻¹ (46% Hf, 38% Sb and 16% Pt). The lowest vibration that adds 0.1 or more is at 95 cm⁻¹ (48% Pt, 40% Hf and 11% Sb), and adds 0.12. The polar vibrations' mean frequency, weighted by what each adds and taken over inverse squares, is 162 cm⁻¹.", "The lowest optical vibration's kinetic energy is 48% Pt, 40% Hf and 11% Sb, and the highest one's 93% Al."]}, "run_times": {"this_property": ["r²SCAN DFPT Γ-point phonons, permittivity and Born charges with their ground state (12 atoms, 5×5×5 k-mesh, further k-points of its own for the field's response): 93 s on 16 vCPUs (AMD EPYC)."]}}